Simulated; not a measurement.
{"formula": "ScP3O9", "space_group": "Cc", "property": "Raman spectrum", "method": {"name": "harmonic modes at Γ, from force constants, Born charges and Raman tensors by perturbation theory in r²SCAN, with Placzek's formula for a powder's areas at 532 nm and 300 K, off resonance", "program": "The DFT code, with our own scripts for the modes, their symmetries and their areas", "known_error": "In our tests on 40 insulators, half of 110 measured Raman lines were met within 1.4%, and nine in ten within 7%; the line of largest area was the one that is measured strongest in 8 of 10 crystals (whose spectra we took from memory), and no efficiency was set against a measured one."}, "notes": ["Strongest means of largest area. Widths aren't calculated, and a narrow line may stand taller.", "Only a few kinds of bond are examined in naming a mode's motion, so it may also stretch others.", "Polar modes are given at their transverse frequencies, with only the Raman area that is scattered within about 15 cm⁻¹ of those. Their longitudinal and oblique waves scatter at other frequencies, and are left out of the lines, the total and the shares.", "The remaining notes are on the crystal's structure and ground state.", "The gap in r²SCAN is typically 20 to 30% too narrow, by our tests."], "caution": "Some of these results are doubtful; see the notes after them.", "structure": {"cell": {"a": 13.619, "b": 6.569, "c": 9.718, "beta": 127.13}, "sites": [["Sc", "4a", 0, 0.2358, 0], ["P", "4a", 0.1439, 0.1044, 0.829], ["P", "4a", 0.2417, 0.4329, 0.7285], ["P", "4a", 0.3543, 0.0851, 0.6691], ["O", "4a", 0.0397, 0.1228, 0.8393], ["O", "4a", 0.1285, 0.0444, 0.2018], ["O", "4a", 0.1536, 0.4182, 0.0952], ["O", "4a", 0.1709, 0.323, 0.7908], ["O", "4a", 0.2599, 0.2615, 0.6295], ["O", "4a", 0.2692, 0.067, 0.0145], ["O", "4a", 0.3621, 0.4905, 0.3824], ["O", "4a", 0.3974, 0.0217, 0.3318], ["O", "4a", 0.4488, 0.1678, 0.653]], "relaxed_in": "r²SCAN", "starting_structure": "a calculated one from the Materials Cloud three-dimensional crystals database, as copied in the data set Massive Atomic Diversity"}, "values": {"lines_allowed_by_symmetry": 75, "strongest_line_cm-1": 1224, "strongest_line_percent_of_area": 12, "strongest_line_efficiency_1e-9_per_cm_per_sr": 28, "total_efficiency_1e-9_per_cm_per_sr": 230, "lines": [{"frequency_cm-1": 76, "symmetry": "A″", "area_percent_of_strongest": "<1", "kinetic_energy_and_motion": "O 82%"}, {"frequency_cm-1": 95, "symmetry": "A″", "area_percent_of_strongest": 5, "kinetic_energy_and_motion": "O 75%, P 21%"}, {"frequency_cm-1": 98, "symmetry": "A′", "area_percent_of_strongest": 5, "kinetic_energy_and_motion": "O 78%, P 16%"}, {"frequency_cm-1": 114, "symmetry": "A′", "area_percent_of_strongest": 12, "kinetic_energy_and_motion": "O 85%"}, {"frequency_cm-1": 114, "symmetry": "A″", "area_percent_of_strongest": 1, "kinetic_energy_and_motion": "O 61%, P 30%"}, {"frequency_cm-1": 116, "symmetry": "A′", "area_percent_of_strongest": 6, "kinetic_energy_and_motion": "O 86%"}, {"frequency_cm-1": 127, "symmetry": "A″", "area_percent_of_strongest": "<1", "kinetic_energy_and_motion": "O 83%, P 16%"}, {"frequency_cm-1": 134, "symmetry": "A′", "area_percent_of_strongest": 1, "kinetic_energy_and_motion": "O 78%, P 16%"}, {"frequency_cm-1": 141, "symmetry": "A″", "area_percent_of_strongest": 5, "kinetic_energy_and_motion": "O 89%"}, {"frequency_cm-1": 146, "symmetry": "A′", "area_percent_of_strongest": 12, "kinetic_energy_and_motion": "O 78%, P 17%"}, {"frequency_cm-1": 176, "symmetry": "A′", "area_percent_of_strongest": 2, "kinetic_energy_and_motion": "O 80%"}, {"frequency_cm-1": 178, "symmetry": "A″", "area_percent_of_strongest": "<1", "kinetic_energy_and_motion": "O 47%, Sc 31%, P 22%"}, {"frequency_cm-1": 201, "symmetry": "A″", "area_percent_of_strongest": 1, "kinetic_energy_and_motion": "O 84%"}, {"frequency_cm-1": 217, "symmetry": "A″", "area_percent_of_strongest": 15, "kinetic_energy_and_motion": "O 79%"}, {"frequency_cm-1": 221, "symmetry": "A′", "area_percent_of_strongest": 20, "kinetic_energy_and_motion": "Sc 53%, O 37%"}, {"frequency_cm-1": 226, "symmetry": "A″", "area_percent_of_strongest": 4, "kinetic_energy_and_motion": "O 78%, P 18%"}, {"frequency_cm-1": 228, "symmetry": "A′", "area_percent_of_strongest": 13, "kinetic_energy_and_motion": "O 76%"}, {"frequency_cm-1": 237, "symmetry": "A″", "area_percent_of_strongest": 2, "kinetic_energy_and_motion": "O 58%, Sc 36%"}, {"frequency_cm-1": 261, "symmetry": "A′", "area_percent_of_strongest": 49, "kinetic_energy_and_motion": "O 74%, P 17%"}, {"frequency_cm-1": 274, "symmetry": "A′", "area_percent_of_strongest": 19, "kinetic_energy_and_motion": "O 93%"}, {"frequency_cm-1": 275, "symmetry": "A″", "area_percent_of_strongest": "<1", "kinetic_energy_and_motion": "O 78%, Sc 16%"}, {"frequency_cm-1": 285, "symmetry": "A′", "area_percent_of_strongest": 5, "kinetic_energy_and_motion": "Sc 58%, O 35%"}, {"frequency_cm-1": 298, "symmetry": "A″", "area_percent_of_strongest": 2, "kinetic_energy_and_motion": "O 85%"}, {"frequency_cm-1": 301, "symmetry": "A″", "area_percent_of_strongest": 6, "kinetic_energy_and_motion": "Sc 57%, O 38%"}, {"frequency_cm-1": 306, "symmetry": "A′", "area_percent_of_strongest": 13, "kinetic_energy_and_motion": "O 70%, P 19%"}, {"frequency_cm-1": 316, "symmetry": "A′", "area_percent_of_strongest": 6, "kinetic_energy_and_motion": "O 47%, Sc 46%"}, {"frequency_cm-1": 318, "symmetry": "A″", "area_percent_of_strongest": 2, "kinetic_energy_and_motion": "O 46%, Sc 41%"}, {"frequency_cm-1": 338, "symmetry": "A″", "area_percent_of_strongest": 6, "kinetic_energy_and_motion": "O 81%"}, {"frequency_cm-1": 339, "symmetry": "A′", "area_percent_of_strongest": 7, "kinetic_energy_and_motion": "O 86%"}, {"frequency_cm-1": 358, "symmetry": "A″", "area_percent_of_strongest": 24, "kinetic_energy_and_motion": "O 88%"}, {"frequency_cm-1": 364, "symmetry": "A′", "area_percent_of_strongest": 10, "kinetic_energy_and_motion": "O 89%"}, {"frequency_cm-1": 365, "symmetry": "A″", "area_percent_of_strongest": 5, "kinetic_energy_and_motion": "O 81%"}, {"frequency_cm-1": 379, "symmetry": "A′", "area_percent_of_strongest": 12, "kinetic_energy_and_motion": "O 83%"}, {"frequency_cm-1": 394, "symmetry": "A″", "area_percent_of_strongest": 9, "kinetic_energy_and_motion": "O 88%"}, {"frequency_cm-1": 395, "symmetry": "A′", "area_percent_of_strongest": 15, "kinetic_energy_and_motion": "O 87%"}, {"frequency_cm-1": 409, "symmetry": "A′", "area_percent_of_strongest": 30, "kinetic_energy_and_motion": "O 87%"}, {"frequency_cm-1": 427, "symmetry": "A′", "area_percent_of_strongest": 1, "kinetic_energy_and_motion": "O 91%"}, {"frequency_cm-1": 437, "symmetry": "A″", "area_percent_of_strongest": 2, "kinetic_energy_and_motion": "O 90%"}, {"frequency_cm-1": 454, "symmetry": "A″", "area_percent_of_strongest": 2, "kinetic_energy_and_motion": "O 91%"}, {"frequency_cm-1": 470, "symmetry": "A′", "area_percent_of_strongest": 2, "kinetic_energy_and_motion": "O 63%, P 36%"}, {"frequency_cm-1": 476, "symmetry": "A″", "area_percent_of_strongest": "<1", "kinetic_energy_and_motion": "O 58%, P 40%"}, {"frequency_cm-1": 495, "symmetry": "A′", "area_percent_of_strongest": 14, "kinetic_energy_and_motion": "O 69%, P 31%"}, {"frequency_cm-1": 505, "symmetry": "A″", "area_percent_of_strongest": 5, "kinetic_energy_and_motion": "O 58%, P 37%"}, {"frequency_cm-1": 515, "symmetry": "A″", "area_percent_of_strongest": 7, "kinetic_energy_and_motion": "O 66%, P 29%"}, {"frequency_cm-1": 530, "symmetry": "A′", "area_percent_of_strongest": 2, "kinetic_energy_and_motion": "O 64%, P 28%"}, {"frequency_cm-1": 540, "symmetry": "A″", "area_percent_of_strongest": "<1", "kinetic_energy_and_motion": "O 62%, P 34%"}, {"frequency_cm-1": 542, "symmetry": "A′", "area_percent_of_strongest": 2, "kinetic_energy_and_motion": "O 60%, P 33%"}, {"frequency_cm-1": 557, "symmetry": "A′", "area_percent_of_strongest": 2, "kinetic_energy_and_motion": "O 64%, P 29%"}, {"frequency_cm-1": 564, "symmetry": "A″", "area_percent_of_strongest": "<1", "kinetic_energy_and_motion": "O 59%, P 33%"}, {"frequency_cm-1": 589, "symmetry": "A′", "area_percent_of_strongest": 4, "kinetic_energy_and_motion": "O 73%, P 24%"}, {"frequency_cm-1": 594, "symmetry": "A″", "area_percent_of_strongest": "<1", "kinetic_energy_and_motion": "O 74%, P 20%"}, {"frequency_cm-1": 664, "symmetry": "A′", "area_percent_of_strongest": 68, "kinetic_energy_and_motion": "P 52%, O 48%"}, {"frequency_cm-1": 698, "symmetry": "A″", "area_percent_of_strongest": "<1", "kinetic_energy_and_motion": "P 52%, O 45%"}, {"frequency_cm-1": 708, "symmetry": "A″", "area_percent_of_strongest": 1, "kinetic_energy_and_motion": "P 52%, O 48%"}, {"frequency_cm-1": 736, "symmetry": "A′", "area_percent_of_strongest": 1, "kinetic_energy_and_motion": "P 75%, O 25%"}, {"frequency_cm-1": 757, "symmetry": "A′", "area_percent_of_strongest": "<1", "kinetic_energy_and_motion": "P 65%, O 35%"}, {"frequency_cm-1": 784, "symmetry": "A″", "area_percent_of_strongest": "<1", "kinetic_energy_and_motion": "P 79%, O 21%"}, {"frequency_cm-1": 952, "symmetry": "A′", "area_percent_of_strongest": "<1", "kinetic_energy_and_motion": "O 87%; stretches P–O"}, {"frequency_cm-1": 997, "symmetry": "A″", "area_percent_of_strongest": 11, "kinetic_energy_and_motion": "O 82%, P 18%; stretches P–O"}, {"frequency_cm-1": 1014, "symmetry": "A″", "area_percent_of_strongest": 2, "kinetic_energy_and_motion": "O 78%, P 21%; stretches P–O"}, {"frequency_cm-1": 1050, "symmetry": "A′", "area_percent_of_strongest": 32, "kinetic_energy_and_motion": "O 73%, P 27%; stretches P–O"}, {"frequency_cm-1": 1080, "symmetry": "A″", "area_percent_of_strongest": 1, "kinetic_energy_and_motion": "O 77%, P 23%; stretches P–O"}, {"frequency_cm-1": 1082, "symmetry": "A′", "area_percent_of_strongest": 2, "kinetic_energy_and_motion": "O 70%, P 30%; stretches P–O"}, {"frequency_cm-1": 1124, "symmetry": "A′", "area_percent_of_strongest": 8, "kinetic_energy_and_motion": "O 89%; stretches P–O"}, {"frequency_cm-1": 1133, "symmetry": "A″", "area_percent_of_strongest": 2, "kinetic_energy_and_motion": "O 90%; stretches P–O"}, {"frequency_cm-1": 1137, "symmetry": "A′", "area_percent_of_strongest": "<1", "kinetic_energy_and_motion": "O 93%; stretches P–O"}, {"frequency_cm-1": 1166, "symmetry": "A″", "area_percent_of_strongest": 22, "kinetic_energy_and_motion": "O 77%, P 23%; stretches P–O"}, {"frequency_cm-1": 1171, "symmetry": "A″", "area_percent_of_strongest": 15, "kinetic_energy_and_motion": "O 77%, P 23%; stretches P–O"}, {"frequency_cm-1": 1205, "symmetry": "A′", "area_percent_of_strongest": 90, "kinetic_energy_and_motion": "O 71%, P 29%; stretches P–O"}, {"frequency_cm-1": 1213, "symmetry": "A′", "area_percent_of_strongest": 34, "kinetic_energy_and_motion": "O 57%, P 43%; stretches P–O"}, {"frequency_cm-1": 1223, "symmetry": "A′", "area_percent_of_strongest": 45, "kinetic_energy_and_motion": "O 58%, P 42%; stretches P–O"}, {"frequency_cm-1": 1224, "symmetry": "A″", "area_percent_of_strongest": 100, "kinetic_energy_and_motion": "O 58%, P 42%; stretches P–O"}, {"frequency_cm-1": 1231, "symmetry": "A″", "area_percent_of_strongest": 5, "kinetic_energy_and_motion": "O 55%, P 45%; stretches P–O"}, {"frequency_cm-1": 1240, "symmetry": "A′", "area_percent_of_strongest": 5, "kinetic_energy_and_motion": "O 58%, P 42%; stretches P–O"}, {"frequency_cm-1": 1335, "symmetry": "A″", "area_percent_of_strongest": 2, "kinetic_energy_and_motion": "O 59%, P 41%; stretches P–O"}], "optical_modes_by_where_symmetry_allows_them": {"Raman and infrared": "37A′ + 38A″"}, "mean_electronic_permittivity": 2.62}, "ground_state": {"method": "r²SCAN", "program": "dft", "energy_above_hull_meV_per_atom": 8, "magnetic_order": "none"}, "notes_on_the_results": {"notes": ["The line at 1205 cm⁻¹ is 90% as strong as the strongest, so a small error could make them change places.", "A spectrum might not resolve the strongest and the line at 1222.6 cm⁻¹. As one line, they would have an efficiency of 40.2 × 10⁻⁹ per cm and steradian, but only vibrations that symmetry makes equal count as one line here.", "In the vibration at 1224 cm⁻¹, with the largest move of an atom taken as 0.1 Å, the first-order changes of length include −0.16 to +0.16 Å for P–O (1.48 to 1.60 Å long, and changing most at 1.48) and −0.08 to +0.08 Å for Sc–O (2.07 to 2.11 Å long, and changing most at 2.08).", "For the three strongest lines, the sites with at least 15% of the kinetic energy are: O3 (25%) and P2 (23%) in the A″ line at 1224 cm⁻¹; O2 (22%), O7 (22%) and O8 (16%) in the A′ line at 1205 cm⁻¹; P2 (17%), P3 (17%) and P1 (17%) in the A′ line at 664 cm⁻¹. An element's sites are numbered in the structure's order.", "A separate calculation of its harmonic spectrum, by frozen waves, found no imaginary mode at its own wavevectors.", "The remaining notes are on the crystal's structure and ground state.", "The crystal lies 8 meV per atom above another structure of this formula, one from the Materials Project in space group I-43d."]}, "run_times": {"this_property": ["r²SCAN DFPT Γ-point phonons, permittivity and Born charges with their ground state (26 atoms, 36 k-points, further k-points of its own for the field's response): 69 s on 16 vCPUs (AMD EPYC).", "r²SCAN DFPT Raman tensors and χ⁽²⁾ with their ground state (26 atoms, 18 k-points, further k-points of its own for the field's response): 56 s on 16 vCPUs (AMD EPYC).", "Together these used 33 vCPU-minutes."]}}